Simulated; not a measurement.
{"formula": "CaRuIrAs2", "space_group": "I-4m2", "property": "plasma frequency and Fermi velocity", "method": {"name": "r²SCAN", "program": "The DFT code and BoltzTraP2 26.3.1", "known_error": "In our tests on 28 metals, its plasma frequencies missed the measured ones by 13% in the median and were mostly too high, most of all in the magnets Fe and FeSn, at 1.7 and 2.6 times the measured."}, "notes": ["BoltzTraP2 interpolated the bands from 187 irreducible k-points. The sums over the Fermi surface are at 300 K, without spin–orbit coupling. The plasma frequency is Drude's, unscreened. All electrons are taken to have one mean free path λ, which isn't calculated. Correlations that make electrons heavier are left out."], "structure": {"cell": {"a": 4.099, "c": 11.176}, "sites": [["Ca", "2a", 0, 0, 0], ["Ru", "2c", 0, 0.5, 0.25], ["Ir", "2d", 0, 0.5, 0.75], ["As", "4e", 0, 0, 0.3668]], "relaxed_in": "r²SCAN", "starting_structure": "a calculated one from the Alexandria database"}, "values": {"plasma_frequency_eV": 3.94, "rms_fermi_velocity_1e5_m_per_s": 5.49, "resistivity_times_mean_free_path_1e-16_ohm_m2": 18.2, "lowest_plasma_frequency_eV": 3.88, "highest_plasma_frequency_eV": 4.04, "resistivity_times_mean_free_path_along_best_axis_1e-16_ohm_m2": 16.2, "resistivity_times_mean_free_path_along_worst_axis_1e-16_ohm_m2": 19.3}, "ground_state": {"method": "r²SCAN", "program": "dft", "energy_above_hull_meV_per_atom": 32, "magnetic_order": "none"}, "notes_on_the_results": {"notes": ["The plasma frequency is 3.88 eV in the ab plane and 4.04 along c, with a root mean square of 3.94. On their own k-mesh, these sums have 0.37 states per eV and atom at the Fermi level.", "The resistivity times λ is 19.3 × 10⁻¹⁶ Ω m² in the ab plane and 16.2 along c, with a harmonic mean of 18.2."]}, "run_times": {"this_property": ["r²SCAN single point with band energies, 3 runs (5 atoms, 512 k-points): from 14 s (bands at 89 k-points) to 36 s (bands at 320 k-points) on 4 vCPUs (AMD EPYC), summing to 69 s.", "BoltzTraP2, band interpolation and Boltzmann transport, 2 runs (5 atoms, 3 bands): 5 s (89 irreducible k-points) and 5 s (187 irreducible k-points) on 4 vCPUs (AMD EPYC).", "Together these used 5.3 vCPU-minutes."]}}